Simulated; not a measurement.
{"formula": "MoSe2", "space_group": "P6_3/mmc", "property": "phonon-limited carrier mobility", "of": {"carriers": "holes"}, "method": {"name": "Iterated Boltzmann equation with all phonons and electron–phonon matrix elements in PBEsol at the structure given, dipoles and quadrupoles included, on bands that our own script fitted to HSE06's, without spin–orbit coupling", "program": "ABINIT 10.8.3, and our DFT code for HSE06's bands", "known_error": "It leaves out defects, dopants and two-phonon scattering, and in our tests on ten mobilities it gave 0.7 to 3.2 times the measured value, and typically 1.7 times. None of those ten was across layers, where GaSe's electrons got 5 to 6.5 times their measured mobility."}, "notes": ["The conductivity mass is the harmonic mean over three axes.", "Values without an axis are means over directions.", "The phonon that bends the layers is hard to interpolate, and our own script may have corrected it, which moved that phonon by 15 to 27% in two tests.", "The acoustic phonons' share is that of the resistivity's mean over directions, on the coarser mesh of wavevectors."], "caution": "The crystal's structure or ground state is in some doubt; see the notes after the results.", "values": {"drift_mobility_300K_cm2_per_V_s": 210, "drift_mobility_by_axis_300K_cm2_per_V_s": {"a": 260, "c": 130}, "weighted_mobility_300K_cm2_per_V_s": 170, "diffusion_coefficient_300K_cm2_per_s": 5.4, "momentum_relaxation_time_300K_fs": 110, "acoustic_branches_share_of_resistance_to_nearest_5_percent": 50, "conductivity_mass_300K_in_electron_masses": 0.88, "conductivity_mass_by_axis_300K_in_electron_masses": {"a": 0.79, "c": 1.1}, "density_of_states_mass_of_all_valleys_300K_in_electron_masses": 0.87, "effective_density_of_states_300K_1e19_per_cm3": 2.0, "modelled_seebeck_coefficient_at_1e18_per_cm3_300K_microvolt_per_K": 430, "modelled_highest_power_factor_300K_microwatt_per_cm_K2": 20, "electronic_permittivity": 11.8, "static_permittivity": 12.2, "highest_phonon_energy_meV": 43}, "structure": {"cell": {"a": 3.305, "c": 13.092}, "sites": [["Mo", "2c", "1/3", "2/3", 0.25], ["Se", "4f", "1/3", "2/3", 0.6234]], "relaxed_in": "r²SCAN+rVV10", "starting_structure": "a calculated one from the Materials Project"}, "ground_state": {"method": "r²SCAN+rVV10", "program": "our DFT code", "energy_above_hull_meV_per_atom": 0, "magnetic_order": "none"}, "notes_on_the_results": {"notes": ["The holes lie in one valley at Γ. The band's next maximum is 0.28 eV further from the gap, in two valleys at K.", "The permittivities are PBEsol's, with its gap widened by 0.55 eV, as much as HSE06 widens it between PBEsol's edges. 1/ε∞ − 1/ε₀, together with the polar phonons' energy, sets how strongly those of long wavelength scatter. At shorter wavelengths the scattering keeps more of PBEsol's own screening.", "The Seebeck coefficient and the power factor are from a model with these carriers alone, in which the conductivity is a power of the energy, fitted to the Boltzmann equation's solution. The power factor is the highest within the doping that the model covers, at about 2 × 10¹⁹ per cm³. The model leaves out scattering by dopants, screening by their carriers, and phonon drag. In our tests on 19 samples of seven crystals, within the doping that it covers, it gave 0.3 to 1.4 times the measured Seebeck coefficients, and typically 0.8 times. It gave 1.2 to 6 times four measured power factors.", "With PBEsol's own bands (conductivity mass 0.99 mₑ) and electronic permittivity (13.5), the mobility would be about 0.79 times as high. With a third as many wavevectors for the carriers, the mobility is 4% higher. That is for the mean. The coarser mesh gives 270 in the basal plane and 140 along c.", "The remaining notes are on the crystal's structure and ground state.", "At its size, the gap in r²SCAN+rVV10 is typically 20 to 40% too narrow, by our tests, and can be under half the real one."]}, "run_times": {"this_property": ["ABINIT, PBEsol search for band valleys with its ground state (6 atoms): 2.6 min on 32 vCPUs (Intel Xeon).", "ABINIT, PBEsol DFPT electron–phonon coupling with its ground state and iterative Boltzmann mobilities (6 atoms, 50-point q-mesh, k-meshes up to 64×64×12 near the band edge): 37 min on 60 vCPUs (AMD EPYC)."]}}